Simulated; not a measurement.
{"film": "NiSi", "face": "NiSi(010)", "precursor": "Ni(CO)4", "co_reactants": ["SiH4", "H2"], "about": "A calculated cycle of thermal atomic layer deposition (ALD), in growth on one face of the film itself, so it says nothing of nucleation on another material. Its values are calculated, and use a measurement only where they say so. The precursor and the process may never have been tried, and volatility wasn't calculated. * marks an adsorbed species, (g) a gas and (s) a solid. Formulas show which atoms are joined, and no multiple bonds.", "caveat": "In rev-vdW-DF2's tests of this slab with Cl, CO and an adatom, a finer k-mesh than the energies' moved an energy of adsorption by up to 0.01 eV (0.9%), a wider cell (where the site was the same) by 0.05 eV (3.9%), and more held layers by 0.03 eV (2.3%), where the percentages are of those energies' mean size. Large adsorbates in the wide cell also shift the top atoms sideways, by up to 0.5 Å, which those tests don't cover. ", "series": ["Thermal ALD on NiSi(010) with SiH4 and then H2, in which the metal's precursor changes", "Thermal ALD on NiSi(010) from Ni(CO)4, in which the co-reactant changes", "Thermal ALD from Ni(CO)4 and SiH4 and then H2, in which the film or its face changes"], "conditions": "Ni(CO)4 at 10 Pa for 2 s, then SiH4 at 100 Pa for 10 s, then H2 at 100 Pa for 10 s, each followed by 5 s in vacuum.", "method": {"slab": "The slab was cut from the crystal at rev-vdW-DF2's lattice (a = 5.156, b = 3.364, c = 5.600 Å), and is 6.7 Å thick, with its lowest 40% of atoms held and Ni and Si outermost. In rev-vdW-DF2 its surface energy is 16% above that of the lowest face that was tried, (111), at chemical potentials midway between those of the film's equilibria with its two neighbouring solids.", "dft": "Plane-wave PAW DFT in our DFT code. Each adsorbed fragment and each step was calculated alone on a slab about 11 to 14 Å wide. Learned potentials proposed poses and paths, and rev-vdW-DF2 gave the structures and the adsorbates' harmonic vibrations. r²SCAN+rVV10, optB88-vdW and RPBE are single points on those. optB88-vdW is close kin to rev-vdW-DF2, so their agreement shows little. RPBE has no dispersion, and can leave a molecule unbound on those structures, which acts as a false barrier to its landing, so its kinetics means little for bulky precursors.", "network": "The steps were listed by rule: the loss of each ligand, the scissions of small fragments, chosen transfers of H and of ligands, and the ways to volatile products. A step outside that list may be faster. A metal complex or silane that any of our cycles doses is taken only in the pose in which it lands, even where a step makes it on the face. Some have a form that is lower by 0.2 to about 2 eV, so such a step can be far too slow. No step here joins C* to C2*, which can matter. ", "rates": "Harmonic transition-state theory, on the adsorbates' own modes less a saddle's lowest, with those under 50 cm⁻¹ raised to that, and ideal gases with their full entropy. There's no tunnelling, and equivalent paths count once. Diffusion and a molecule's landing in its adsorbed state are assumed to have no barrier. An atom joins or leaves a solid, with no barrier, as a bare adatom. On a flat face a lone one usually lies well above the solid, so the last ligand may leave more easily at a real step or island. A metal atom can also do so with one of the face's O, as at a kink, and in a further run with one halogen. Either can give etching, which may or may not be real. Where DFT's layers of a compound film's own elements, or of Al or Zn, gather into islands, atoms also pass straight between those and the solids, which can speed etching as well as growth, though a step's values are a lone adatom's. Other atoms first have to leave theirs.", "simulation": "Our own mean-field rate equations, with 15 sites a nm² and nothing fitted to measurements, ran from the clean face for up to 100 cycles. Residues can go on building up for thousands, so even a growth that isn't marked as still changing may later fall, or stop. By-products never return, one with a metal, Si or B but no C or H leaves no faster than its vapour pressure in that functional allows (where it isn't also a reactant, and the calculated solids and 100 Pa of O2 can make it up; RPBE's is often many powers of ten above the others', and can give false etching), and the face keeps its structure. In a cycle, residues stay on top and block the face, and a solid that their chemical potentials favour is only noted. The precursor was also run by itself, on the steps that all its cycles on this face share, and once more with its metal's carbides, nitrides, oxides and phosphides free to grow and one atomic layer of the film within reach. Any carbon of its own can also become graphite, with no barrier, in a third such run, and in no other. In those three its own O, and its N except on a nitride, are crowded as its other fragments are. No other solid has a surface of its own, so the model can miss the growth of an oxide that ends a real window. The cycles ended sooner only where they repeated exactly, or were very slow to integrate. Any others are marked as still changing if their deposit varied by over 5% plus 0.005 atoms a nm² in the last 30, unless they swing. A swing's mean can depend on the time steps. The metal and each calculated compound of the film's two elements can grow, with no barrier to nucleation or to mixing, though a bare metal atom reaches a compound only through its pure solid, and one atomic layer of the earlier film can react in each cycle, or in the whole of a reactant's run by itself. Many windows rest on that depth. Si or B that nothing takes up stays adsorbed, so its dose limits itself by assumption. Bare foreign adatoms that are under 1e-20 a site name no solid, unless the face also holds islands of them, or bare carbon chains.", "crowding": "A fragment's binding weakens as in DFT's layers of it, or of one with the same two or more atoms other than H, and steeply beyond the densest, which a small cell can make too sharp for a large ligand. Any other, and NH3, is raised by the layer's spreading pressure times its van der Waals footprint, and if it's volatile by at most its binding. Any attraction in DFT's layers is left out, unless single atoms gather into islands. A gas with a calculated vapour pressure counts as volatile above 1e-4 Pa, a sharp switch that can itself start or stop the growth. Only this cycle's own layers lend their curves, so another cycle on this face may crowd the same fragment differently. A molecule that may lie on top of the layer takes almost no room, so one that evaporates slowly can pile up past a layer. A metal complex's saddle is raised as its reactants are, and any other by the mean of its two sides. There are no hydrogen bonds between unlike species, so NH3 and H2O are hindered too much. In 5678 of our rev-vdW-DF2 calculations of a fragment or a saddle in a layer of another, made after this rule was chosen, the mean rise was 0.52 eV, and 0.80 eV by this rule, whose mean error was 0.50 eV (77% of the rises' mean size). 40% of those layers were of O, CO, Cl or F, and 75% on pure metals. A full layer can jam, since a step's products need their whole size in it, which can give a false lack of growth. Growth can be very sensitive to those sizes: making one residue 7% smaller cut one cycle's a hundredfold, and giving fragments that differ only in H their own sizes, in place of one, moved some onsets by over 200 K, in several functionals alike. The model also assumes that H crowds only H, that bare metal atoms crowd only each other, that a co-reactant's own O, N, halogen, Si, B, Al or Zn species crowd only each other (but for O beside a halide or oxide precursor), and that all the rest crowd each other. In DFT's layers those groups do crowd each other. The assumption stands in for a real layer's defects and for reactions on top of it, so the groups' amounts can add up to more than a real face holds. One further run has a single group."}, "checks_against_measurements": ["This model missed our pass mark against published processes (70% of each outcome right, and temperatures within 50 K, better than guessing their median and 75% in order). So did an earlier version, whose cases guided its changes. It ran at its own doses, on flat faces, and is fitted to no case, but wasn't built blind to any. Growth counted, self-limited or not, at any temperature that the paper tried, unless one foreign solid stayed favoured. The figures are rev-vdW-DF2's. Its new cases are too few for a pass. Of 6 processes that grew the metal, it grew it in 3, but all of those are just old cases with one more dose. In 6 that grew an oxide or a nitride, it grew no metal, but nothing else either. For 7 precursors, its temperatures of decomposition were a mean 219 K from the published ones (42% of the absolute temperature; +162 K with its sign), or 120 K (23%; +40 K) if their carbon can become graphite, against 85 K for guessing their median. Many of the published ones are only upper bounds, and one is disputed. On the old cases, which are no test of the changes, it grew the metal in 19 of the 24 that did (RPBE in 4, and rev-vdW-DF2 in 2 if every adsorbate crowds every other), and wrongly in 3 of the 11 that didn't. It was off by 78 K (16%; +58 K) in 18 lowest reported temperatures of growth, against 47 K for guessing, and by 267 K (50%; +255 K) in 8 of decomposition, or 126 K (24%; +37 K) with graphite, against 86 K. Temperatures outside 50 to 650 °C count as those ends, and without graphite 9 of the 15 precursors didn't decompose below 650 °C. Most of the processes that grew the metal burn the ligands of Ru, Rh or Ir, and none confirms the model's growth from a chloride, or of a silicide or an aluminide.", "The model also missed our pass mark on published processes for Co, Cu, Ni, Pt, W and four nitrides, with no silicide or aluminide among them. They were listed beforehand, but the model was then changed after runs on closely related cycles, and a few weren't calculated. In rev-vdW-DF2 it grew the metal in 13 of 15 that did (7 if every adsorbate crowds every other, and 4 in RPBE), though two of those were only a Cu precursor's own decomposition. The count stayed at 13 until more of nitrogen's steps were added, which made it 14, but that came after these results had been seen, so the gain is no test. It grew the metal in just 2 of 12 more that had been set aside as poorer tests. It grew a conducting nitride in 2 of 10 that did, and only from 450 °C. Of 28 that gave an oxide, another nitride or nothing, it wrongly grew the conductor in 11 (4 with that crowding), and nothing in 14. With O₂ or O₃ as the only co-reactant, all 12 processes of Co, Cu, Ni and W really gave oxides, but it gave the metal in 7. It was off by a mean 122 K (23% of the absolute temperature; +89 K with its sign) in 11 lowest reported temperatures of growth, most of all on the nitrides, against 79 K for guessing their median. In 11 temperatures of decomposition, many only bounds and none on Cu or Ni, it was off by 264 K (51%; +264 K), or 135 K (26%; +84 K) with graphite, against 66 K. Those figures count as 650 °C the 2 that didn't grow below that, and the 7 that didn't decompose (1 with graphite).", "Against the tabulated enthalpies of 26 whole reactions of 12 precursors (halides, carbonyls and RuO₄), for each molecule of precursor, the mean absolute error was 1.57 eV (47% of the mean size) in rev-vdW-DF2, 1.59 (47%) in r²SCAN+rVV10, 1.94 (57%) in optB88-vdW and 1.76 (52%) in RPBE. Every one was too far uphill in every method, so the methods' spread doesn't show this error. VASP repeated three of them in all but RPBE, and was a further 0.05 to 0.36 eV uphill (2% to 13% of the error). In rev-vdW-DF2, 93 differences between them of over 0.3 eV (5.1 on average) were 15% off, and 95% had the right sign. So rev-vdW-DF2 missed our pass mark (0.5 eV and 15%). For 3 that burn two precursors' ligands, the mean absolute error was 5.53 eV (8.9% of the mean size) in rev-vdW-DF2, 4.46 (7.1%) in r²SCAN+rVV10, 5.67 (9.1%) in optB88-vdW and 4.88 (7.8%) in RPBE. So rev-vdW-DF2 missed our pass mark (the same).", "Against 15 barriers of small molecules on Ru, Rh, Ir and NiAl, derived from measurements (three are those of functionals that match molecular beams, one of them RPBE), the mean absolute error was 0.41 eV (46% of the mean size) in rev-vdW-DF2, 0.50 (55%) in r²SCAN+rVV10, 0.35 (39%) in optB88-vdW and 0.16 (18%) in RPBE. On average rev-vdW-DF2 put the 7 from the gas 0.56 eV (77%) too low, the 5 splittings on the surface 0.29 eV (31%) too low and the 3 recombinations 0.28 eV (22%) too high. In rev-vdW-DF2, 29 differences between them of over 0.2 eV (0.87 on average) were 58% off, and 86% had the right sign. So rev-vdW-DF2 missed our pass mark (0.2 eV and 25%, with differences under 50% off and 85% right in sign). RPBE met it. Trends between faces are barely tested. No measured case had a halogen, a precursor or a large ligand, or was on Mo or a silicide.", "Against 9 binding energies of H, O and small molecules on Ru, Rh and Ir, derived from measurements, the mean absolute error was 0.33 eV (29% of the mean size) in rev-vdW-DF2, 0.49 (43%) in r²SCAN+rVV10, 0.33 (29%) in optB88-vdW and 0.29 (25%) in RPBE. In rev-vdW-DF2, all of them were too strong. RPBE's error is mostly that of NH₃ and two alkanes, which it binds too weakly or not at all. In rev-vdW-DF2, 7 differences between them of over 0.2 eV (0.61 on average) were 25% off, and 100% had the right sign. So rev-vdW-DF2 missed our pass mark (0.2 eV and 25%, with differences under 50% off and 85% right in sign). Trends between faces are barely tested. No measured case had a halogen, a precursor or a large ligand, or was on Mo or a compound."], "this_network": {"fragments": 41, "steps": {"with a saddle": 58, "with no saddle on their lowest proposed path": 2}, "layers": 14}, "how_steps_are_given": "Each functional's list is the reaction energy and the barrier (electronic, in eV), and log10 of the rate constant per second at 200, 300 and 400 °C. All are for the bare face, and count from reactants that lie apart, so crowding changes them. A rate is the constant times each reactant's coverage, and a landing's is for one site at its dose's pressure. The bonds and the prefactor are rev-vdW-DF2's, and the prefactor goes with the electronic barrier at 300 °C. The lists of fastest steps rank only scissions, chosen transfers and desorption, and not additions or most other reverse steps, which may be faster.", "cycle": {"simulation": "rev-vdW-DF2's at 50 °C", "outcome": "unlimited growth, off the film's composition, with solid SiO2 favoured; a dose converts or removes nearly all of the main solid within reach, so the amounts may depend on that assumed depth", "its last cycle's balance for each Ni atom, to two figures, without traces but with side reactions, which an endless supply of gas can make huge": "Ni(CO)4(g) + 2 SiH4(g) → 0.99 NiSi2(s) + 4 CO(g) + 4 H2(g)", "route": "One closed route along that cycle's net flows, for one unit of NiSi2. Others run beside it, so its net reaction needn't be the balance. On balance this route takes up no H2.", "net": {"reaction": "Ni(CO)4(g) + 2 SiH4(g) → NiSi2(s) + 4 CO(g) + 4 H2(g)", "electronic energy, and free energy at 200, 300 and 400 °C with each gas at 1 bar, in eV": {"rev-vdW-DF2": [1.41, -1.78, -2.38, -2.99], "r²SCAN+rVV10": [1.53, -1.66, -2.26, -2.87], "optB88-vdW": [1.64, -1.55, -2.15, -2.76], "RPBE": [1.7, -1.5, -2.1, -2.7]}, "agreement": "The functionals agree on the sign at 300 °C, where they differ by up to 0.28 eV, or 13% of its mean size.", "by_other_methods": {"about": "Enthalpy at 298 K, partly from measurement. The gases and the solid's free atoms are in each method, in Gaussians, with rev-vdW-DF2's vibrations. The atoms condense by their elements' measured enthalpies of sublimation (CRC Handbook, 2000), and a compound forms from its elements in rev-vdW-DF2. It has no spin–orbit coupling, whose lowering of a heavy atom would put deposition further downhill. No rate or simulation uses it. Against the tabulated enthalpies of 12 reductions of gaseous halides and oxides by H₂, the mean absolute error was 0.46 eV (20% of the mean size) in ωB97M-V, 0.55 (23%) in ωB97M(2) and 0.35 (15%) in CCSD(T). So ωB97M-V missed our pass mark (0.5 eV and 15%). On the 26 reactions by which the slabs' methods were checked, the mean absolute error was 0.72 eV (21% of the mean size) in ωB97M-V, 0.85 (25%) in ωB97M(2) and 0.32 (9.4%) in CCSD(T). On the 3 that burn ligands, the mean absolute error was 1.68 eV (2.7% of the mean size) in ωB97M-V, 1.68 (2.7%) in ωB97M(2) and 0.32 (2.1%) in CCSD(T) (on the 1 that gave a value). No scored case had Rh or Ir. The double hybrid ωB97M(2) can break down on Ni and Co complexes: it gives 4.0 eV for Ni(CO)4 → Ni + 4 CO, over twice CCSD(T)'s 1.9. No scored case had Co.", "enthalpy_at_25_°C_eV": {"CCSD(T)": 0.23, "ωB97M-V": -0.6, "ωB97M(2)": 2.59}}}, "doses": [{"dose": "Ni(CO)4", "sum": "1/3 NiSi2(s) + Ni(CO)4(g) → 2/3 Ni2Si(s) + 4 CO(g)", "steps": [{"step": "Ni(CO)4(g) → Ni(CO)4*", "rev-vdW-DF2": [-1.56, 0.0, 3.8, 3.7, 3.7], "r²SCAN+rVV10": [-1.94, 0.0, 3.8, 3.7, 3.7], "optB88-vdW": [-1.48, 0.0, 3.8, 3.7, 3.7], "RPBE": [0.01, 0.01, -2.1, -2.0, -1.8]}, {"step": "Ni(CO)4* → Ni(CO)3* + CO*, with no saddle by assumption", "note": "Many starts of Ni(CO)4* fell apart as they relaxed on the learned potential PET-MAD, so the simulation lets it split and rejoin with no saddle, beside any path that has one. DFT didn't test that.", "reaction_energy_eV": {"rev-vdW-DF2": -0.8, "r²SCAN+rVV10": -0.78, "optB88-vdW": -0.82, "RPBE": -1.05}}, {"step": "Ni(CO)3* → Ni(CO)2* + CO*", "rev-vdW-DF2": [-0.35, 0.14, 11.5, 11.8, 12.0], "r²SCAN+rVV10": [-0.36, 0.15, 11.4, 11.7, 11.9], "optB88-vdW": [-0.33, 0.1, 11.9, 12.1, 12.3], "RPBE": [-0.43, 0.11, 11.8, 12.1, 12.2], "bonds_at_the_saddle": "Ni–C 3.15 Å", "log10_prefactor": 13.0}, {"step": "Ni(CO)2* → Ni(CO)* + CO*", "rev-vdW-DF2": [-0.26, 0.04, 12.2, 12.3, 12.3], "r²SCAN+rVV10": [-0.32, 0.01, 12.5, 12.5, 12.5], "optB88-vdW": [-0.27, 0.04, 12.2, 12.3, 12.3], "RPBE": [-0.29, 0.02, 12.4, 12.4, 12.5], "bonds_at_the_saddle": "Ni–C 2.40 Å", "log10_prefactor": 12.6}, {"step": "Ni(CO)* → Ni* + CO*", "note": "Its lowest proposed path had no saddle. Any further barrier is the height of a pose on that path over the lowest one.", "rev-vdW-DF2": [0.46, 0.49, 7.9, 8.9, 9.6], "r²SCAN+rVV10": [0.52, 0.54, 7.4, 8.5, 9.2], "optB88-vdW": [0.45, 0.49, 7.9, 8.9, 9.6], "RPBE": [0.49, 0.49, 7.8, 8.7, 9.4], "log10_prefactor": 13.2}, {"step": "CO* → CO(g)", "times": "4", "rev-vdW-DF2": [1.24, 1.24, 3.1, 5.3, 6.7], "r²SCAN+rVV10": [1.35, 1.35, 1.9, 4.3, 5.9], "optB88-vdW": [1.2, 1.2, 3.5, 5.5, 7.0], "RPBE": [0.86, 0.86, 7.1, 8.5, 9.5], "log10_prefactor": 16.1}, {"step": "Ni* → Ni(s)", "reaction_energy_eV": {"rev-vdW-DF2": 0.43, "r²SCAN+rVV10": 0.46, "optB88-vdW": 0.39, "RPBE": 0.47}}, {"step": "NiSi2(s) → NiSi(s) + Si*", "times": "4/3", "reaction_energy_eV": {"rev-vdW-DF2": -0.27, "r²SCAN+rVV10": -0.21, "optB88-vdW": -0.26, "RPBE": -0.25}}, {"step": "2 NiSi(s) → Ni2Si(s) + Si*", "times": "2/3", "reaction_energy_eV": {"rev-vdW-DF2": 0.1, "r²SCAN+rVV10": 0.01, "optB88-vdW": 0.14, "RPBE": 0.05}}, {"step": "1/2 Ni(s) + Si* → 1/2 NiSi2(s)", "times": "2", "reaction_energy_eV": {"rev-vdW-DF2": -0.22, "r²SCAN+rVV10": -0.22, "optB88-vdW": -0.22, "RPBE": -0.21}}]}, {"dose": "SiH4", "sum": "2/3 Ni2Si(s) + 2 SiH4(g) → 4/3 NiSi2(s) + 4 H2(g)", "steps": [{"step": "SiH4(g) → SiH4*", "times": "2", "rev-vdW-DF2": [-0.81, 0.0, 5.2, 5.1, 5.1], "r²SCAN+rVV10": [-0.99, 0.0, 5.2, 5.1, 5.1], "optB88-vdW": [-0.69, 0.0, 5.2, 5.1, 5.1], "RPBE": [-0.23, 0.0, 4.2, 3.9, 3.8]}, {"step": "SiH4* → SiH3* + H*", "times": "2", "rev-vdW-DF2": [-0.53, 0.13, 12.1, 12.3, 12.4], "r²SCAN+rVV10": [-0.65, 0.18, 11.6, 11.9, 12.1], "optB88-vdW": [-0.56, 0.14, 12.0, 12.2, 12.4], "RPBE": [-0.51, 0.16, 11.8, 12.0, 12.2], "bonds_at_the_saddle": "Si–H 2.22 Å", "log10_prefactor": 13.5}, {"step": "SiH3* → SiH2* + H*", "times": "2", "rev-vdW-DF2": [-0.71, 8.7, 9.4, 9.8], "r²SCAN+rVV10": [-0.95, 0.38, 9.1, 9.7, 10.1], "optB88-vdW": [-0.67, 0.48, 8.0, 8.8, 9.3], "RPBE": [-0.66, 0.47, 8.0, 8.8, 9.4], "bonds_at_the_saddle": "Si–H 2.10 Å", "log10_prefactor": 13.0}, {"step": "SiH2* → SiH* + H*", "times": "2", "rev-vdW-DF2": [-0.16, 0.15, 11.5, 11.7, 11.9], "r²SCAN+rVV10": [-0.13, 0.18, 11.1, 11.4, 11.6], "optB88-vdW": [-0.15, 0.17, 11.3, 11.5, 11.7], "RPBE": [-0.17, 0.16, 11.4, 11.6, 11.8], "bonds_at_the_saddle": "Si–H 1.89 Å", "log10_prefactor": 13.0}, {"step": "SiH* → Si* + H*", "times": "2", "rev-vdW-DF2": [-0.1, 0.12, 11.7, 11.8, 12.0], "r²SCAN+rVV10": [-0.2, 0.1, 11.9, 12.0, 12.1], "optB88-vdW": [-0.05, 0.16, 11.3, 11.5, 11.7], "RPBE": [-0.04, 0.22, 10.6, 10.9, 11.2], "bonds_at_the_saddle": "Si–H 1.96 Å", "log10_prefactor": 12.9}, {"step": "1/3 Ni2Si(s) + Si* → 2/3 NiSi2(s)", "times": "2", "reaction_energy_eV": {"rev-vdW-DF2": 0.15, "r²SCAN+rVV10": 0.14, "optB88-vdW": 0.12, "RPBE": 0.15}}, {"step": "2 H* → H2*", "times": "4", "rev-vdW-DF2": [0.8, 1.15, 1.7, 3.8, 5.2], "r²SCAN+rVV10": [1.01, 1.35, -0.4, 2.0, 3.7], "optB88-vdW": [0.84, 1.24, 0.8, 3.0, 4.6], "RPBE": [0.77, 1.17, 1.5, 3.6, 5.1], "bonds_at_the_saddle": "H–H 1.38 Å", "log10_prefactor": 13.9}, {"step": "H2* → H2(g)", "times": "4", "rev-vdW-DF2": [0.1, 0.1, 13.0, 13.1, 13.1], "r²SCAN+rVV10": [0.2, 0.2, 13.0, 13.1, 13.1], "optB88-vdW": [0.05, 0.05, 13.0, 13.1, 13.1], "RPBE": [-0.11, 0.0, 13.0, 13.1, 13.1], "log10_prefactor": 13.9}]}]}, "competing_reactions": {"fastest_steps_of_each_reactant_and_ligand": {"Ni(CO)4*": [{"step": "Ni(CO)4* → Ni(CO)3* + CO*, with no saddle by assumption", "values": "as above"}, {"step": "Ni(CO)4* → Ni(CO)3* + CO*", "rev-vdW-DF2": [-0.8, 0.24, 10.1, 10.6, 10.9], "r²SCAN+rVV10": [-0.78, 0.27, 9.8, 10.3, 10.7], "optB88-vdW": [-0.82, 0.2, 10.5, 10.9, 11.2], "RPBE": [-1.05, 0.18, 10.7, 11.1, 11.3], "bonds_at_the_saddle": "Ni–C 2.12 Å", "log10_prefactor": 12.7}, {"step": "Ni(CO)4* → Ni(CO)4(g)", "rev-vdW-DF2": [1.56, 1.56, 2.1, 4.9, 6.9], "r²SCAN+rVV10": [1.94, 1.94, -2.0, 1.6, 4.1], "optB88-vdW": [1.48, 1.48, 3.0, 5.7, 7.5], "RPBE": [-0.01, 0.0, 13.0, 13.1, 13.1], "log10_prefactor": 18.7}], "SiH4*": [{"step": "SiH4* → SiH3* + H*", "values": "as above"}, {"step": "SiH4* → SiH4(g)", "rev-vdW-DF2": [0.81, 0.81, 7.8, 9.2, 10.1], "r²SCAN+rVV10": [0.99, 0.99, 5.8, 7.6, 8.8], "optB88-vdW": [0.69, 0.69, 9.0, 10.2, 11.0], "RPBE": [0.23, 0.23, 13.0, 13.1, 13.1], "log10_prefactor": 16.2}], "H2*": [{"step": "H2* → H2(g)", "values": "as above"}, {"step": "H2* → 2 H*", "rev-vdW-DF2": [-0.8, 0.35, 9.9, 10.4, 10.8], "r²SCAN+rVV10": [-1.01, 0.33, 10.0, 10.5, 10.8], "optB88-vdW": [-0.84, 0.4, 9.4, 10.0, 10.4], "RPBE": [-0.77, 0.39, 9.4, 10.0, 10.4], "bonds_at_the_saddle": "H–H 1.38 Å", "log10_prefactor": 13.5}], "CO*": [{"step": "CO* → CO(g)", "values": "as above"}, {"step": "CO* → C* + O*", "rev-vdW-DF2": [-0.96, 1.16, 0.0, 2.1, 3.5], "r²SCAN+rVV10": [-1.22, 1.08, 0.9, 2.8, 4.2], "optB88-vdW": [-1.0, 1.17, -0.1, 2.0, 3.4], "RPBE": [-0.62, 1.45, -3.1, -0.5, 1.3], "bonds_at_the_saddle": "C–O 2.09 Å", "log10_prefactor": 12.3}]}, "the_precursor_alone": {"about": "One dose and purge of the precursor on the clean face at 400 °C, in rev-vdW-DF2's simulation.", "gases_given_off_less_taken_up_per_nm2": {"CO(g)": 58000, "Ni(CO)4(g)": -14000}, "left_on_each_nm2": {"Ni*": 7.0}, "one_of_its_routes": "Ni(CO)4(g) → Ni(s) + 4 CO(g)", "steps": [{"step": "Ni(CO)4(g) → Ni(CO)4*", "values": "as above"}, {"step": "Ni(CO)4* → Ni(CO)3* + CO*, with no saddle by assumption", "values": "as above"}, {"step": "Ni(CO)3* → Ni(CO)2* + CO*", "values": "as above"}, {"step": "Ni(CO)2* → Ni(CO)* + CO*", "values": "as above"}, {"step": "Ni(CO)* → Ni* + CO*", "values": "as above"}, {"step": "CO* → CO(g)", "times": "4", "values": "as above"}, {"step": "Ni* → Ni(s)", "values": "as above"}]}, "by_thermodynamics": {"about": "Each reactant's most favourable overall reaction by itself or with the film, whatever its rate, among the calculated solids and this network's gases, by rev-vdW-DF2's free energy at 300 °C.", "Ni(CO)4": {"reaction": "13 NiSi(s) + Ni(CO)4(g) → 7 Ni2Si(s) + 2 SiO2(s) + 4 SiC(s)", "electronic energy, and free energy at 200, 300 and 400 °C with each gas at 1 bar, in eV": {"rev-vdW-DF2": [-12.35, -10.61, -10.28, -9.92], "r²SCAN+rVV10": [-14.28, -12.54, -12.2, -11.85], "optB88-vdW": [-12.99, -11.25, -10.92, -10.56], "RPBE": [-9.43, -7.69, -7.36, -7.01]}, "agreement": "The functionals agree on the sign at 300 °C, where they differ by up to 4.84 eV, or 47% of its mean size."}, "SiH4": {"reaction": "NiSi(s) + SiH4(g) → NiSi2(s) + 2 H2(g)", "electronic energy, and free energy at 200, 300 and 400 °C with each gas at 1 bar, in eV": {"rev-vdW-DF2": [-0.23, -0.75, -0.85, -0.95], "r²SCAN+rVV10": [-0.29, -0.81, -0.91, -1.01], "optB88-vdW": [-0.08, -0.61, -0.7, -0.8], "RPBE": [-0.02, -0.54, -0.64, -0.74]}, "agreement": "The functionals agree on the sign at 300 °C, where they differ by up to 0.27 eV, or 35% of its mean size."}, "H2": "none"}, "decomposition_in_the_gas": {"method": "Single points in Gaussian bases in our DFT code, on PBE0-D3(BJ) structures, for the single steps that a search with the learned potential OrbMol-v2 found likeliest. Saddles have transition-state theory's rates, and bonds that break without one a ceiling, from rejoining at every collision. The rates are for 10 Pa of the vapour in 100 Pa of N2, and are forward ones alone, so less is lost where the products rejoin. Surfaces, chains and routes of several steps aren't counted, and can be far faster. Against 5 measured rates of silanes' and aluminium alkyls' eliminations at high pressure, the rates were off by a mean factor of 18.1 in ωB97M-V, 19.8 in PBE0-D3(BJ) and 86.0 in r²SCAN-D4. As free-energy barriers, in ωB97M-V, 8 differences between them of over 0.2 eV (0.68 on average) were 29% off, and 100% had the right sign. So ωB97M-V missed our pass mark (tenfold, with differences under 50% off and 85% right in sign). No transition metal's rate was checked, nor the slowing at low pressure. These rates aren't in the simulation.", "Ni(CO)4": {"fastest_at_400_°C": "Ni(CO)4 → Ni(CO)3 + CO", "doubts": ["Some of these results are doubtful; see the notes after them."], "log10 of a ceiling on the calculated channels' forward rate per second at 200, 300 and 400 °C": {"ωB97M-V": [4.4, 5.4, 6.0], "PBE0-D3(BJ)": [3.4, 4.7, 5.5], "r²SCAN-D4": [1.8, 3.6, 4.7], "ωB97M(2)": [0.3, 2.5, 3.9], "CCSD(T)": [2.6, 4.2, 5.1]}, "notes_on_the_results": {"doubts": ["ωB97M-V's energy of Ni(CO)4 → Ni(CO)3 + CO is 29 kJ/mol below CCSD(T)'s 131 (both electronic), so the main value is unsure."]}}, "SiH4": {"fastest_at_400_°C": "SiH4 → SiH2 + H2", "doubts": ["This molecule is one of the check's. At 837 °C and high pressure, ωB97M-V's rate for single molecules is 7.4 times too slow."], "log10 of the calculated channels' forward rate per second at 200, 300 and 400 °C": {"ωB97M-V": [-13.9, -9.4, -6.3], "PBE0-D3(BJ)": [-14.8, -10.2, -6.9], "r²SCAN-D4": [-15.2, -10.5, -7.2], "ωB97M(2)": [-14.9, -10.2, -7.0], "CCSD(T)": [-14.4, -9.8, -6.7]}}, "H2": {"fastest_at_400_°C": "H2 → 2 H", "log10 of a ceiling on the calculated channels' forward rate per second at 200, 300 and 400 °C": {"ωB97M-V": [-39.8, -31.6, -25.8], "PBE0-D3(BJ)": [-38.0, -30.1, -24.5], "r²SCAN-D4": [-39.4, -31.3, -25.6], "ωB97M(2)": [-39.8, -31.6, -25.8], "CCSD(T)": [-40.2, -31.9, -26.1]}}}}, "simulated_growth": {"about": "Simulated every 25 °C. Growth is the metal's atoms a nm² in the last cycle, and counts from 0.15. It's unlimited, as in chemical vapour deposition, if it's over 30 or if a dose of the precursor by itself still deposits over a quarter as much after 200 to 1,900 s of it, on the shared steps, which lack any traps or routes that this cycle's add. That deposit may then still be changing, by tenfold or more. What one reactant deposits otherwise is named at about that share, and etching is a net loss of the metal. Such rates assume an endless supply of gas. Self-limited growth needn't be saturated, since the cycle may clear the residues that stop a reactant by itself. A window is where growth is self-limited, the metal's share of the deposit is within 9 at.% of the film's, the precursor doesn't go on depositing with its residues, and no foreign solid is named. One is named only if it's favoured at the end of every dose (in unlimited growth, of the precursor's), among the elements and the incomplete set of compounds, nearly all binary, that were calculated. The face also has to hold over one atom a nm² of each of its foreign elements, even if only in whole ligands, so a solid may be favoured within a window too. Of several, the one that gains most for each of its atoms is named, though another may be more stable. All four functionals put every checked deposition from a halide, a carbonyl or RuO4 too far uphill, by about half of its enthalpy's mean size, so a lack of growth, or etching, may be false even where they agree.", "doubt": "Any metal from the precursor by itself grows at this compound face's rates, though it would soon cover the face, so such growth may be false. The precursor's carbon has no sink in the model's main runs, so any that stays shuts the face, and limits the growth by assumption. A lack of deposition by the precursor alone, or a window's upper end, is therefore no sign that it's stable. In the other limit, if its carbon can also become graphite with no barrier, which may be too easy, the precursor alone first goes on depositing at 50 °C in rev-vdW-DF2. Only bare C atoms and chains become graphite, so any other fragments can jam the face, and delay that by over 100 K. In rev-vdW-DF2 at 50 to 175 °C a dose converts or removes nearly all of the main solid in the one layer within reach, so with a deeper reach it might go on. Near or below the simulated amounts of Ni* and O*, DFT's layers rebuild the face or react, so their saturation is unsure, and a real face may go on reacting.", "rev-vdW-DF2": {"outcomes": {"50 °C": "unlimited growth, off the film's composition, with solid SiO2 favoured; a dose converts or removes nearly all of the main solid within reach, so the amounts may depend on that assumed depth", "75 to 150 °C": "unlimited growth, off the film's composition, with solid C favoured; a dose converts or removes nearly all of the main solid within reach, so the amounts may depend on that assumed depth", "175 °C": "unlimited growth, off the film's composition, with solid SiO2 favoured; a dose converts or removes nearly all of the main solid within reach, so the amounts may depend on that assumed depth", "200 to 250 °C": "unlimited growth, off the film's composition, with solid SiO2 favoured", "275 to 425 °C": "unlimited growth, off the film's composition, with solid C favoured", "450 °C": "unlimited growth, off the film's composition, with solid C favoured; a dose converts or removes nearly all of the main solid within reach, so the amounts may depend on that assumed depth", "475 to 650 °C": "unlimited growth, off the film's composition, with solid C favoured; a dose converts or removes nearly all of the main solid within reach, so the amounts may depend on that assumed depth; the precursor by itself deposits more if its residues can form Ni3C (which is unstable to its elements at 300 °C, and so stands for an impure film)"}, "°C": [100, 150, 200, 250, 300, 350, 400], "Ni in a cycle": [63, 83, 110, 270, 1300, 4500, 14000], "Si in a cycle": [130, 170, 230, 530, 2500, 8900, 28000], "Ni from the precursor alone, with no sink for its carbon": [12, 42, 150, 520, 1800, 5300, 14000], "Ni from the precursor alone, if its residues can form solids, and its carbon graphite, with no barrier": [12, 42, 150, 520, 1800, 5300, 14000], "C left in broken ligands by its first dose": [0, 0, 0, 0, 0, 0, 0.013]}, "r²SCAN+rVV10": {"outcomes": {"50 °C": "self-limited growth, with solid SiO2 favoured; a dose converts or removes nearly all of the main solid within reach, so the amounts may depend on that assumed depth", "75 °C": "unlimited growth, off the film's composition, with solid SiO2 favoured; a dose converts or removes nearly all of the main solid within reach, so the amounts may depend on that assumed depth", "100 to 125 °C": "unlimited growth, off the film's composition, with solid C favoured; a dose converts or removes nearly all of the main solid within reach, so the amounts may depend on that assumed depth", "150 to 200 °C": "unlimited growth, off the film's composition, with solid C favoured", "225 to 325 °C": "unlimited growth, off the film's composition, with solid SiO2 favoured", "350 to 425 °C": "unlimited growth, off the film's composition, with solid C favoured", "450 to 475 °C": "unlimited growth, off the film's composition, with solid C favoured; the precursor by itself deposits more if its residues can form Ni3C (which is unstable to its elements at 300 °C, and so stands for an impure film)", "500 to 650 °C": "unlimited growth, off the film's composition, with solid C favoured; a dose converts or removes nearly all of the main solid within reach, so the amounts may depend on that assumed depth; the precursor by itself deposits more if its residues can form Ni3C (which is unstable to its elements at 300 °C, and so stands for an impure film)"}, "°C": [100, 150, 200, 250, 300, 350, 400], "Ni in a cycle": [46, 78, 120, 160, 380, 3900, 13000], "Si in a cycle": [91, 160, 230, 330, 760, 7900, 26000], "Ni from the precursor alone, with no sink for its carbon": [5.7, 89, 300, 890, 2600, 6800, 16000], "Ni from the precursor alone, if its residues can form solids, and its carbon graphite, with no barrier": [5.7, 89, 300, 890, 2600, 6800, 17000], "C left in broken ligands by its first dose": [0, 0, 0, 0, 0, 0, 0.027]}, "optB88-vdW": {"outcomes": {"50 °C": "unlimited growth, with solid SiO2 favoured; a dose converts or removes nearly all of the main solid within reach, so the amounts may depend on that assumed depth", "75 °C": "unlimited growth, with solid C favoured; a dose converts or removes nearly all of the main solid within reach, so the amounts may depend on that assumed depth", "100 to 150 °C": "unlimited growth, off the film's composition, with solid C favoured; a dose converts or removes nearly all of the main solid within reach, so the amounts may depend on that assumed depth", "175 to 400 °C": "unlimited growth, off the film's composition, with solid C favoured", "425 °C": "unlimited growth, off the film's composition, with solid C favoured; a dose converts or removes nearly all of the main solid within reach, so the amounts may depend on that assumed depth", "450 to 650 °C": "unlimited growth, off the film's composition, with solid C favoured; a dose converts or removes nearly all of the main solid within reach, so the amounts may depend on that assumed depth; the precursor by itself deposits more if its residues can form Ni3C (which is unstable to its elements at 300 °C, and so stands for an impure film)"}, "°C": [100, 150, 200, 250, 300, 350, 400], "Ni in a cycle": [57, 74, 150, 470, 2000, 7300, 21000], "Si in a cycle": [92, 150, 300, 940, 4100, 15000, 41000], "Ni from the precursor alone, with no sink for its carbon": [15, 52, 200, 730, 2500, 7600, 20000], "Ni from the precursor alone, if its residues can form solids, and its carbon graphite, with no barrier": [15, 52, 200, 730, 2500, 7700, 21000], "still_changing_in_the_last_cycle": "200 to 250 °C", "C left in broken ligands by its first dose": [0, 0, 0, 0, 0, 0, 0.0096]}, "RPBE": {"outcomes": {"50 to 250 °C": "no growth of NiSi", "275 to 650 °C": "unlimited growth, off the film's composition"}, "°C": [100, 150, 200, 250, 300, 350, 400], "Ni in a cycle": [0.096, 0.11, 0.12, 0.14, 0.16, 0.19, 0.22], "Si in a cycle": [0.19, 0.21, 0.24, 0.28, 0.33, 0.37, 0.44], "Ni from the precursor alone, with no sink for its carbon": [0, 0.0083, 0.036, 0.078, 0.14, 0.18, 0.22], "Ni from the precursor alone, if its residues can form solids, and its carbon graphite, with no barrier": [0, 0.0083, 0.036, 0.078, 0.14, 0.18, 0.22], "C left in broken ligands by its first dose": [0, 0, 0, 0, 0, 0, 0], "at_250_°C_where_the_cycles_give_no_growth": {"left_on_each_nm2": {"Si*": 14}, "most_limiting_step": "Ni(CO)4(g) → Ni(CO)4*, in the dose and purge of Ni(CO)4. Its barrier on the bare face is 0.01 eV. Made ten times faster both ways, it raises the growth a few cycles later from 0.14 to 0.26, the most of 10 tried that pile up no residue. Over the last 20 of 200 more cycles the mean growth is 0.26 with that haste, and 0.14 without."}}, "rev-vdW-DF2, if every adsorbate crowds every other": {"50 °C": "self-limited growth, with solid SiO2 favoured", "75 °C": "self-limited growth, with solid SiO2 favoured; a dose converts or removes nearly all of the main solid within reach, so the amounts may depend on that assumed depth", "100 °C": "unlimited growth, with solid C favoured; a dose converts or removes nearly all of the main solid within reach, so the amounts may depend on that assumed depth", "125 to 200 °C": "unlimited growth, off the film's composition, with solid C favoured; a dose converts or removes nearly all of the main solid within reach, so the amounts may depend on that assumed depth", "225 to 650 °C": "no growth of NiSi"}}, "one_simulated_cycle": {"about": "Cycle 100 of rev-vdW-DF2's simulation at 50 °C, on each nm². Only the largest amounts are given.", "doses": [{"dose": "Ni(CO)4", "gases_given_off_less_taken_up": {"CO(g)": 170, "Ni(CO)4(g)": -42, "H2(g)": 2.1}, "left_after_its_purge": {"H*": 7.0, "HCHO*": 6.8, "Ni*": 6.1, "CH2*": 0.13, "O*": 0.081}, "change_in_solids": {"Ni2Si(s)": 18, "NiSi2(s)": -5.0, "Ni31Si12(s)": 0.14, "NiSi(s)": -0.055, "Ni3Si(s)": 0.048}}, {"dose": "SiH4", "gases_given_off_less_taken_up": {"H2(g)": 160, "SiH4(g)": -83, "CO(g)": 0.038}, "left_after_its_purge": {"H*": 7.0, "HCHO*": 6.8, "Si*": 5.3, "SiH*": 4.2, "CH2*": 0.13, "O*": 0.081}, "change_in_solids": {"NiSi2(s)": 46, "Ni2Si(s)": -18, "NiSi(s)": 0.32, "Ni31Si12(s)": -0.14, "Ni3Si(s)": -0.048}}, {"dose": "H2", "gases_given_off_less_taken_up": {"H2(g)": 0.11}, "left_after_its_purge": {"H*": 7.0, "HCHO*": 6.8, "Si*": 5.7, "SiH*": 4.0, "CH2*": 0.13, "O*": 0.081}, "change_in_solids": {"NiSi2(s)": -0.2, "NiSi(s)": 0.2}}]}, "simulated_window_up_to_400_°C": {"rev-vdW-DF2": "none", "r²SCAN+rVV10": "none", "optB88-vdW": "none", "RPBE": "none", "agreement": "No functional has one.", "rev-vdW-DF2, if every adsorbate crowds every other": "none", "self-limited growth, without the window's other conditions": {"rev-vdW-DF2": "none", "r²SCAN+rVV10": "50 °C", "optB88-vdW": "none", "RPBE": "none"}}}